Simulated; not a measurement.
{"formula": "C6H4ClCu2N5", "space_group": "Cc", "property": "relaxed structure and formation energy", "method": {"name": "r²SCAN+rVV10", "program": "dft", "known_error": "On molecular and organic crystals with hydrogen in our tests, none with a Hubbard U, it put 14 formation energies 0.1 eV per atom below their measured enthalpies, and made volumes 5% too small, on average. Its competing phases and elements may have used any of our builds. Put on one zero, their energies agreed within 0.13 meV per atom in nine of ten, but about one magnetic run in fifty ended in another state."}, "notes": ["The hull is built from a list of measured and predicted phases of these elements, in the same method. Most of those were relaxed by a learned potential and then loosely by DFT, which in a few left the potential's cell as it was.", "In our tests the cohesive energies of 22 transition metals missed by 0.4 eV per atom on average, and a compound carries its elements' errors in proportion.", "The formation energy leaves out zero-point energy, which matters with so much hydrogen.", "An organic compound can lie far above the hull and still keep, since its bonds change only over high barriers.", "The groups are judged by their atoms' distances, and leave out bonds to metals.", "A label such as Cu1 counts that element's sites, in the structure's order.", "The formation energy is relative to fcc Cu, graphite, N₂ molecules, H₂ molecules and Cl₂ molecules.", "Our list of phases has no other structure of this formula, so none was compared.", "r²SCAN binds monovalent Cu in halides too weakly against divalent Cu and the metal, by 0.3 to 0.5 eV for each Cu atom in our tests against measurement. So it makes the real CuCl, CuBr and CuI unstable, and halides with less Cu too stable.", "r²SCAN+rVV10 puts Cu's and Ag's filled d levels too high, so such a compound's gap is typically 0.6 to 1.1 eV too narrow, and can close."], "caution": "Some of these results are doubtful; see the notes after them.", "values": {"formation_energy_eV_per_atom": 0.024, "energy_above_hull_meV_per_atom": 270, "cohesive_energy_eV_per_atom": 4.93, "band_gap_eV": 1.3, "gap_is_direct": false, "least_direct_gap_eV": 1.37, "density_g_per_cm3": 2.67, "volume_Å3_per_atom": 10.66, "magnetic_order": "none", "covalent_groups_of_non_metals_per_formula_unit": {"C6H4N5": 1}, "dimensions_of_bonding": 3, "is_polar": true, "nearest_neighbours_Å": {"C–H": 1.08, "N–N": 1.32, "C–N": 1.34, "C–C": 1.38, "Cu–N": 1.88, "Cu–Cl": 2.42}, "neighbours": {"Cu1": "2 N at 1.91 and 1.96 Å (135° apart) and 2 Cl at 2.42 and 2.43 Å [CuN₂Cl₂, with angles of 93 to 135°]", "Cu2": "2 N at 1.88 and 1.89 Å (155° apart), 2 Cl at 2.49 and 3.18 Å and 1 Cu at 3.17 Å [CuN₂Cl₂, with angles of 75 to 155°; 2 more N at 2.84 to 2.89 Å]", "C1 and C2": "1 H at 1.08 to 1.09 Å, 1 N at 1.35 Å and 1 C at 1.38 Å (N–C–C 122 to 123°)", "C3 and C4": "1 H at 1.08 Å and 2 C at 1.38 to 1.40 Å (C–C–C 119 to 120°)", "C5": "3 C (1 at 1.39, 1 at 1.40 and 1 at 1.45 Å)", "C6": "2 N at 1.34 Å and 1 C at 1.45 Å", "N1": "2 C at 1.35 Å (118° apart) and 1 Cu at 1.89 Å", "N2": "1 N at 1.32 Å and 1 C at 1.34 Å (N–N–C 106°)", "N3": "1 N at 1.34 Å, 1 C at 1.34 Å (N–N–C 105°) and 1 Cu at 1.96 Å", "N4 and N5": "2 N at 1.32 to 1.34 Å (109° apart) and 1 Cu at 1.88 to 1.91 Å", "H1, H2, H3 and H4": "1 C at 1.08 to 1.09 Å", "Cl": "4 Cu (3 at 2.42 to 2.49 and 1 at 3.18 Å)"}, "shortest_distances_of_other_pairs_Å": {"Cu–C": 2.79}, "lowest_mixture_of_other_formulas": [{"formula": "NH4Cl", "space_group": "P-43m", "share_of_atoms": 0.333, "formation_energy_eV_per_atom": -0.706, "structure_is_from": "the Materials Project"}, {"formula": "C", "share_of_atoms": 0.333}, {"formula": "N2", "space_group": "P4_2/mnm", "share_of_atoms": 0.222, "formation_energy_eV_per_atom": -0.047, "structure_is_from": "the Materials Project"}, {"formula": "Cu", "share_of_atoms": 0.111}], "energy_above_that_mixture_meV_per_atom": 270}, "measured": ["Measured at 298 K: a = 19.690 Å, b = 3.648 Å, c = 11.634 Å and β = 102.92° (Wang and Li, Acta Crystallographica E, 2009; COD 2221423). The relaxed volume is 5.7% smaller. In the measured cell, the relaxed fractional coordinates put every atom but H within 0.10 Å of its measured place, and every H within 0.24 Å. A measured place of H is often rough, above all where it was found with X-rays, which hardly see H and put it too near the atom that it is bonded to.", "Measured: volume 11.31 Å³/atom (298 K, diffraction)."], "structure": {"cell": {"a": 19.553, "b": 3.513, "c": 11.466, "beta": 102.85}, "sites": [["Cu", "4a", 0, -0.0065, 0], ["Cu", "4a", 0.0946, 0.1666, 0.3139], ["C", "4a", 0.2098, 0.0634, 0.2103], ["C", "4a", 0.2408, 0.3329, 0.3982], ["C", "4a", 0.277, 0.1069, 0.1939], ["C", "4a", 0.3099, 0.378, 0.3897], ["C", "4a", 0.3285, 0.2734, 0.2835], ["C", "4a", 0.3961, 0.3547, 0.2563], ["N", "4a", 0.1907, 0.1827, 0.3103], ["N", "4a", 0.4033, 0.3359, 0.143], ["N", "4a", 0.4555, 0.4804, 0.3289], ["N", "4a", 0.4675, 0.4541, 0.1449], ["N", "4a", 0.4998, 0.4603, 0.7565], ["H", "4a", 0.169, 0.0656, 0.6423], ["H", "4a", 0.2231, 0.4288, 0.4765], ["H", "4a", 0.2898, 0.0153, 0.1112], ["H", "4a", 0.347, 0.5072, 0.4633], ["Cl", "4a", 0.0857, 0.5085, 0.5003]], "relaxed_in": "r²SCAN+rVV10", "before_relaxation": {"source": "a measured one from the Crystallography Open Database", "space_group": "Cc", "cell": {"a": 19.69, "b": 3.648, "c": 11.634, "beta": 102.92}, "sites": [["Cu", "4a", 0, 0.0133, 0], ["Cu", "4a", 0.0936, 0.1504, 0.3186], ["C", "4a", 0.2088, 0.0674, 0.2103], ["C", "4a", 0.2402, 0.3253, 0.394], ["C", "4a", 0.2748, 0.1184, 0.1917], ["C", "4a", 0.3084, 0.3755, 0.3846], ["C", "4a", 0.3259, 0.2798, 0.2788], ["C", "4a", 0.3937, 0.3611, 0.2526], ["N", "4a", 0.1901, 0.1742, 0.3089], ["N", "4a", 0.4005, 0.3552, 0.1394], ["N", "4a", 0.4521, 0.4667, 0.3256], ["N", "4a", 0.4656, 0.4615, 0.1446], ["N", "4a", 0.4975, 0.4706, 0.7553], ["H", "4a", 0.1757, 0.0465, 0.6516], ["H", "4a", 0.2282, 0.4003, 0.4632], ["H", "4a", 0.2852, 0.045, 0.121], ["H", "4a", 0.3416, 0.4704, 0.4472], ["Cl", "4a", 0.0849, 0.4991, 0.499]]}}, "notes_on_the_results": {"notes": ["DFT reaches this structure both by itself and after a learned potential has taken the relaxation's first steps. No distortion of lower symmetry was looked for, except any that an order of spins or orbitals brings, so the crystal may be unstable against one.", "Its volume ends 6% smaller than in the measured structure from which it began.", "Through its 2 N and 2 Cl, each Cu shares an edge with 1 Cu, and corners with 4 Cu (Cu–Cl–Cu 75 to 132°). That count leaves out C.", "The relaxed crystal is itself among the listed phases, and the Materials Project or the COD lists a sample in its space group.", "No moments survive from a start with parallel spins.", "The band gap is indirect, from a point near k = (1, 0.17, 0) to the zone-boundary point k = (0.5, 0.5, 0). The least direct gap lies at the zone-boundary point k = (0.5, 0.5, 0). Here k is in the reciprocal axes of the conventional cell."]}, "run_times": {"relaxation_and_ground_state": ["The learned potential PET-MAD, first guess at the structure, which DFT may not use (36 atoms): 23 s on 4 vCPUs (AMD EPYC).", "r²SCAN+rVV10 single point, 3 runs (36 atoms): from 14 s (24 k-points, spin-polarised) to 22 s (144 k-points) on 16 vCPUs (AMD EPYC), summing to 56 s.", "r²SCAN+rVV10 relaxation, 3 runs (36 atoms): from 18 s (24 k-points, 9 steps) to 27 s (40 k-points, 2 steps) on 16 vCPUs (AMD EPYC), summing to 68 s.", "r²SCAN+rVV10 single point with band energies, 2 runs (36 atoms, 40 k-points): 28 s (bands at 63 k-points) and 33 s (bands at 20 k-points) on 16 vCPUs (AMD EPYC).", "Together these used 51 vCPU-minutes."]}}